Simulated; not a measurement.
{"formula": "Cu3PS4", "space_group": "Pmn2_1", "property": "point defect", "of": {"defect": "V on Cu's site", "site": ["Cu", "2a", 0, 0.1514, 0]}, "method": {"name": "DD-RSH-CAM supercell at one k-point, with the atoms held where r²SCAN left them after a search in PBEsol, and corrected for its size", "program": "Our DFT code for the hybrid's energies, with VASP 6.6.1 for the search and the defect's orbitals, our DFT code for the band gap and the permittivities, and pydefect 0.10.1 for the correction", "known_error": "Only four levels of V to Ni in semiconductors were checked, which were 0.5 eV from measured ones on average and up to 1.2. Those checks against measurement, and any on this hybrid's levels in the notes, took its energies from VASP, and weren't repeated with our DFT code's, which are used here."}, "notes": ["Where V has a partly filled d or f shell, its levels are less sure, since its structures and spins are r²SCAN's, and a hybrid too can misplace such a shell.", "Only the nearest neighbours are listed, so longer bonds may be left out.", "The remaining notes are on the crystal's structure and ground state.", "r²SCAN puts Cu's and Ag's filled d levels too high, so such a compound's gap is typically 0.6 to 1.1 eV too narrow, and can close."], "caution": "Some of these results are doubtful; see the notes after them.", "values": {"host_band_gap_eV": 2.59, "stable_charges": [1, -1], "transition_levels": [{"charges": "+1/-1", "above_valence_band_eV": 2.02, "below_conduction_band_eV": 0.56}]}, "structure": {"cell": {"a": 7.22, "b": 6.291, "c": 6.038}, "sites": [["Cu", "2a", 0, 0.1514, 0], ["Cu", "4b", 0.2471, 0.3248, 0.4924], ["P", "2a", 0, 0.8256, 0.5027], ["S", "2a", 0, 0.1355, 0.6231], ["S", "2a", 0, 0.8213, 0.158], ["S", "4b", 0.2372, 0.668, 0.6183]], "relaxed_in": "r²SCAN", "starting_structure": "a measured one from the Crystallography Open Database"}, "ground_state": {"method": "r²SCAN", "program": "our DFT code", "energy_above_hull_meV_per_atom": 0, "magnetic_order": "none"}, "notes_on_the_results": {"notes": ["Charges from +4 to −4 were calculated, in a supercell of 64 atoms whose images lie 11.3 Å apart. There, at one mean-value k-point, away from Γ, VASP relaxed 52 defect structures with PBEsol, and then, with r²SCAN, the best at each charge that the defect held. A relaxation stops, often at its first step in the second functional, once it is predicted to gain under 4 meV more in the first or 8 meV in the second, and that gain is counted. One that runs out of steps may have up to 50 meV left. The size correction (after Kumagai and Oba) uses a static permittivity of 9.6 to 10.2 by axis. Of two sites it is on the one that is lowest at a charge of +4, by 0.09 eV in PBEsol. Its other charges were started only there, and on another site its levels may differ.", "VASP then ran DD-RSH-CAM on seven of the defect's structures and on the perfect cell, with the atoms held. Those are the states that were stable in r²SCAN or might become so, and the hybrid hasn't tested any other charge. The valence-band top is the perfect cell's highest level, moved by r²SCAN's step from its k-point to the true top, and the gap of 2.6 eV is DD-RSH-CAM's by our DFT code. DD-RSH-CAM's share of exact exchange falls from 100% at short range to 12% at long range, which is the inverse of the crystal's electronic permittivity, and is half way between at 0.4 Å. In our tests DD-RSH-CAM gives Cu₂O its measured gap, but makes those of CuCl, CuBr and CuI 0.5 to 0.8 eV too wide. Our DFT code then ran each of VASP's DD-RSH-CAM supercells again, with its own PAW files, starting from VASP's spins, and sought no other spin. The hybrid's energies and forces, the potentials for its size corrections and the perfect cell's levels are all our DFT code's. VASP's runs give only the shapes and heights of the defect's orbitals, which decide whether a state counts, and the atoms' shares of the spin.", "As the Fermi level rises through the gap, the defect's charge goes from +1 to −1. (+1/−1) lies 2.02 eV above the valence-band top and 0.56 eV below the conduction-band bottom. It takes more than one electron at once (negative U), and there the charge 0 lies 0.27 eV higher.", "At a charge of +1, with three unpaired electrons and 93% of the atoms' spin on one V, it has 4 S at 2.38 to 2.46 Å, where Cu had 4 S at 2.28 to 2.32 Å, and lies 0.3 Å off the site. At a charge of −1, with three unpaired electrons and 91% of the atoms' spin on one V, it has 4 S at 2.27 to 2.45 Å, where Cu had 4 S at 2.28 to 2.32 Å, and lies 0.4 Å off the site, and one S atom has moved 1.3 Å off its site.", "At a charge of −1, DD-RSH-CAM leaves a force of 1.2 eV/Å, net of any in the perfect cell, on an atom, so that state might gain up to some tenths of an eV by relaxing.", "Where this defect's charge is −4, an atom has left its site, or a carrier lies some way off, so the defect has no clear centre. The size correction's point charge is then put at whichever of several places, among the defect's parts, makes the correction largest. One point charge describes so extended a defect only roughly, so that energy and its levels are less sure."]}, "run_times": {"this_property": ["Our DFT code, r²SCAN DFPT permittivity and Born charges with their ground state (16 atoms, 96 k-points, further k-points of its own for the field's response): 66 s on 16 vCPUs (AMD EPYC).", "Our DFT code, RPA@r²SCAN dielectric matrix at one q-point with its ground state (16 atoms, 2 k-points, 1,144 empty bands, 150 eV screening cutoff): 22 s on 16 vCPUs (AMD EPYC).", "Our DFT code, DD-RSH-CAM single point (16 atoms, 54 k-points): 76 s on 16 vCPUs (AMD EPYC).", "Our DFT code, DD-RSH-CAM's screened stand-in single point with band energies (16 atoms, 54 k-points, bands at 3 k-points): 1.9 min on 16 vCPUs (AMD EPYC).", "Our DFT code, r²SCAN single point (16 atoms, 36 k-points): 8 s on 4 vCPUs (AMD EPYC).", "Our DFT code, HSE06 single point with band energies (16 atoms, 54 k-points, bands at 3 k-points): 85 s on 16 vCPUs (AMD EPYC).", "Our DFT code, r²SCAN single point with band energies (16 atoms, 64 k-points, bands at 4 k-points): 13 s on 4 vCPUs (AMD EPYC).", "Our DFT code, r²SCAN DFPT Γ-point phonons, permittivity and Born charges with their ground state (16 atoms, 96 k-points, further k-points of its own for the field's response): 80 s on 16 vCPUs (AMD EPYC).", "pydefect, finite-size charge corrections, 70 runs: 2 to 4 s each on 4 vCPUs, summing to 2.7 min.", "Our DFT code, DD-RSH-CAM single point of a supercell, 8 runs (64 atoms, 1 k-point): from 3.2 min to 15 min (spin-polarised) on 4 vCPUs (Intel Xeon), summing to 64 min.", "Its runs, timed or not, include those on the perfect crystal, and the semilocal search for the defect's structures."]}}